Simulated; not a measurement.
{"formula": "La2YTe3", "space_group": "Immm", "property": "plasma frequency and Fermi velocity", "method": {"name": "r²SCAN+rVV10", "program": "The DFT code and BoltzTraP2 26.3.1", "known_error": "In our tests on 28 metals, its plasma frequencies missed the measured ones by 13% in the median and were mostly too high, most of all in the magnets Fe and FeSn, at 1.7 and 2.6 times the measured."}, "notes": ["BoltzTraP2 interpolated the bands from 454 irreducible k-points. The sums over the Fermi surface are at 300 K, without spin–orbit coupling. The plasma frequency is Drude's, unscreened. All electrons are taken to have one mean free path λ, which isn't calculated. Correlations that make electrons heavier are left out."], "caution": "The crystal's structure or ground state is in some doubt; see the notes after the results.", "values": {"plasma_frequency_eV": 4.64, "rms_fermi_velocity_1e5_m_per_s": 6.3, "resistivity_times_mean_free_path_1e-16_ohm_m2": 15.5, "lowest_plasma_frequency_eV": 4.21, "highest_plasma_frequency_eV": 5.07, "resistivity_times_mean_free_path_along_best_axis_1e-16_ohm_m2": 13.3, "resistivity_times_mean_free_path_along_worst_axis_1e-16_ohm_m2": 18.0}, "structure": {"cell": {"a": 4.46, "b": 6.366, "c": 13.567}, "sites": [["La", "4i", 0, 0, 0.3284], ["Y", "2a", 0, 0, 0], ["Te", "2d", 0.5, 0, 0.5], ["Te", "4j", 0.5, 0, 0.1563]], "relaxed_in": "r²SCAN+rVV10", "starting_structure": "a calculated one from the Alexandria database"}, "ground_state": {"method": "r²SCAN+rVV10", "program": "dft", "energy_above_hull_meV_per_atom": 19, "magnetic_order": "none"}, "notes_on_the_results": {"notes": ["The plasma frequency is 5.07 eV along b, 4.59 along a and 4.21 along c, with a root mean square of 4.64. On their own k-mesh, these sums have 0.67 states per eV and atom at the Fermi level.", "The resistivity times λ is 13.3 × 10⁻¹⁶ Ω m² along b, 15.8 along a and 18.0 along c, with a harmonic mean of 15.5.", "The remaining notes are on the crystal's structure and ground state.", "Another structure of this formula, one from Alexandria in space group Fddd, lies 8 meV per atom below the crystal."]}, "run_times": {"this_property": ["r²SCAN+rVV10 single point with band energies (6 atoms, 240 k-points, bands at 77 k-points): 13 s on 4 vCPUs (AMD EPYC).", "r²SCAN+rVV10 single point with band energies, 4 runs (6 atoms, 240 k-points): from 9 s (bands at 454 k-points) to 17 s (bands at 320 k-points) on 16 vCPUs, summing to 50 s.", "BoltzTraP2, band interpolation and Boltzmann transport, 3 runs (6 atoms, 5 bands): from 6 s (77 irreducible k-points) to 13 s (454 irreducible k-points) on 4 vCPUs (AMD EPYC), summing to 26 s.", "Together these used 16 vCPU-minutes."]}}